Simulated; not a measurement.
{"formula": "SrGa4O7", "space_group": "C2/c", "property": "elastic stiffness", "method": {"name": "r²SCAN, from the stresses under strains of about 1% with the atoms relaxed, at 0 K", "program": "dft", "known_error": "In our tests of r²SCAN on semiconductors and insulators without moments, the bulk modulus was typically 6% from the measured one (167 crystals), and the shear modulus 4%, mostly too high (57)."}, "notes": ["The constants are the independent ones, in Voigt's notation, with x along a and y in the plane of a and b.", "The first three moduli are a polycrystal's, as Hill's means of Reuss's and Voigt's bounds, and they give the sound speeds and the Debye temperature. The hydrostatic bulk modulus is a single crystal's, in the limit of zero pressure. The minimum conductivity is Cahill's estimate of what vibrations alone would carry in the same solid fully disordered, at high temperature, and isn't the crystal's.", "An elastically stable crystal can still have unstable vibrations.", "The remaining notes are on the crystal's structure and ground state.", "The gap in r²SCAN is typically 20 to 30% too narrow, by our tests."], "values": {"bulk_modulus_GPa": 102, "shear_modulus_GPa": 37.5, "young_modulus_GPa": 100, "poisson_ratio": 0.34, "elastically_stable": true, "elastic_constants_GPa": {"C11": 159, "C12": 70.9, "C13": 72.1, "C22": 161, "C23": 63.7, "C33": 186, "C44": 43.1, "C55": 36.8, "C66": 21.4, "C15": 7.7, "C25": 3.8, "C35": -4.6, "C46": 7.6}, "density_g_per_cm3": 4.65, "hydrostatic_bulk_modulus_GPa": 102, "bulk_modulus_bounds_GPa": [102, 102], "shear_modulus_bounds_GPa": [34.8, 40.2], "universal_anisotropy_index": 0.78, "bulk_over_shear_modulus": 2.72, "young_moduli_along_x_y_z_GPa": [114, 123, 143], "linear_compressibilities_along_x_y_z_per_TPa": [3.46, 3.59, 2.79], "longitudinal_sound_speed_km_per_s": 5.71, "transverse_sound_speed_km_per_s": 2.84, "mean_sound_speed_km_per_s": 3.19, "debye_temperature_K": 391, "minimum_lattice_thermal_conductivity_W_per_m_K": 1.1}, "structure": {"cell": {"a": 13.488, "b": 9.214, "c": 5.712, "beta": 105.81}, "sites": [["Sr", "4e", 0, 0.1869, 0.25], ["Ga", "8f", 0.1195, 0.4396, 0.7595], ["Ga", "8f", 0.1684, 0.0881, 0.7971], ["O", "4e", 0, 0.4651, 0.25], ["O", "8f", 0.1163, 0.0456, 0.053], ["O", "8f", 0.1205, 0.2576, 0.6466], ["O", "8f", 0.1887, 0.4375, 0.0946]], "relaxed_in": "r²SCAN", "starting_structure": "a measured one from the Crystallography Open Database"}, "ground_state": {"method": "r²SCAN", "program": "dft", "energy_above_hull_meV_per_atom": 4, "magnetic_order": "none"}, "run_times": {"this_property": ["r²SCAN relaxation in a fixed cell for the elastic constants, 9 runs (24 atoms, 60 k-points): from 30 s (3 steps) to 1.7 min (7 steps) on 16 vCPUs, summing to 8.8 min."]}}